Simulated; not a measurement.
{"formula": "WO3", "space_group": "P4/ncc", "property": "surface energy and band edges", "of": {"face": "(1 0 2)", "termination": "O, with O at 0.62 Å and W at 0.88 Å beneath it as cut"}, "method": {"name": "r²SCAN on a slab, with HSE06 for the band edges that are marked so", "program": "dft", "known_error": "In our tests on ten faces, ionisation energies were on average 0.4 eV off in HSE06 and 0.8 in r²SCAN, and up to 1.1 and 1.7 too low (MgO), and seven faces' affinities 0.3 and 0.4 eV off on average, and up to 0.9 and 1.2; the surface energy is untested."}, "notes": ["The cut breaks 11.7 W–O (1.90 to 2.23 Å) bonds per nm², for the two new faces together.", "The slab is bare and stoichiometric. A learned potential (PET-OMat) chose its cut and starting positions, from which r²SCAN relaxed it, with its middle held. A reconstruction may have been missed.", "The values leave out spin–orbit coupling.", "The remaining notes are on the crystal's structure and ground state.", "The gap in r²SCAN is typically 20 to 30% too narrow, by our tests."], "caution": "Some of these results are doubtful; see the notes after them.", "values": {"surface_energy_J_per_m2": 0.52, "ionisation_energy_eV": 9.15, "electron_affinity_eV": 7.62, "ionisation_energy_hse06_eV": 9.92, "electron_affinity_hse06_eV": 7.54, "gap_at_face_eV": 1.53, "tensile_surface_stress_averaged_over_directions_N_per_m": -1.0, "outer_atoms_move_out_from_slab_middle_A": {"O": 0.42}}, "measured": ["Measured on WO3 (P21/c): electron affinity 6.4 eV."], "structure": {"origin_choice": 2, "cell": {"a": 5.221, "c": 7.947}, "sites": [["W", "4c", 0.25, 0.25, 0.2141], ["O", "4c", 0.25, 0.25, 0.4953], ["O", "8f", 0.0441, 0.9559, 0.25]], "relaxed_in": "r²SCAN", "starting_structure": "a calculated one from the Materials Project", "slab": {"atoms": 96, "thickness_A": 19.0, "surface_cell": {"a": 5.22, "b": 13.12, "gamma": 90.0}}}, "ground_state": {"method": "r²SCAN", "program": "dft", "energy_above_hull_meV_per_atom": 5, "magnetic_order": "none"}, "notes_on_the_results": {"notes": ["Relaxing moves O atoms by up to 1.4 Å, so the values are of a face that has rearranged, and may no longer end as it was cut.", "The remaining notes are on the crystal's structure and ground state.", "The crystal lies 5 meV per atom above another structure of this formula, a measured one (COD 2106293) in space group P-1."]}, "run_times": {"this_property": ["The learned potential PET-OMat, first guess at the structure, which DFT may not use (16 atoms): 16 s on 4 vCPUs (AMD EPYC).", "The learned potential PET-OMat, screening and relaxations of candidate slabs, 3 runs (at most 128 atoms): from 2.1 min (1 face) to 10 min (13 faces) on 16 vCPUs (Intel Xeon), summing to 16 min.", "r²SCAN relaxation in a fixed cell, 6 runs (cell with vacuum): from 11 s (32 atoms, 16 k-points, 7 steps) to 93 s (96 atoms, 8 k-points, 10 steps) on 16 vCPUs (AMD EPYC), summing to 4.1 min.", "r²SCAN single point, 4 runs (cell with vacuum): from 13 s (48 atoms, 16 k-points) to 63 s (64 atoms, 8 k-points) on 16 vCPUs (AMD EPYC), summing to 2.2 min.", "r²SCAN single point, 8 runs: from 6 s (16 atoms, 4×4×4 k-mesh) to 33 s (32 atoms, 12 k-points, cell with vacuum) on 4 vCPUs (AMD EPYC), summing to 2.1 min.", "r²SCAN single point with band energies, 3 runs (cell with vacuum): from 20 s (48 atoms, 16 k-points, bands at 20 k-points) to 70 s (96 atoms, 8 k-points, bands at 18 k-points) on 16 vCPUs (AMD EPYC), summing to 2.4 min.", "r²SCAN single point with band energies, 2 runs (16 atoms, bands at 1 k-point): 6 s (75 k-points) and 6 s (32 k-points) on 4 vCPUs (AMD EPYC).", "HSE06 single point with band energies (16 atoms, 75 k-points, bands at 1 k-point): 23 s on 16 vCPUs (AMD EPYC).", "HSE06 single point, 3 runs (cell with vacuum): from 1.8 min (32 atoms, 9 k-points) to 8.2 min (64 atoms, 3 k-points) on 16 vCPUs (AMD EPYC), summing to 14 min.", "Together these used 11 vCPU-hours.", "These runs were for 3 cuts of its faces together."]}}